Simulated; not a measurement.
{"formula": "Sn2P2S6", "space_group": "C2/m", "property": "Mössbauer parameters", "of": {"nucleus": "119Sn"}, "method": {"name": "r²SCAN+rVV10", "program": "dft", "known_error": "In our tests its isomer shifts missed 27 measured ones by 0.12 mm/s on average, and its splittings were typically a quarter off, and too large for tin(II)."}, "notes": ["The parameters are for atoms at rest. Velocities are for the γ ray of 23.87 keV. The splitting has the sign of eQVzz, for the excited level's tabulated quadrupole moment Q of −132 mb (Stone, IAEA, INDC(NDS)-0833, 2021).", "The isomer shift is against CaSnO₃ or SnO₂, from the density at the nucleus by a straight line that is fitted to the measured shifts of 27 sites. How well it ranks similar crystals hasn't been tested.", "Spin–orbit coupling is left out, which can move the gradients at and beside Sn. In our tests it moved some heavy elements' by next to nothing, and Bi's in Bi₂Se₃ by over half.", "Where the asymmetry is near 1, the signs and Vzz's axis say little.", "The remaining notes are on the crystal's structure and ground state.", "The gap in r²SCAN+rVV10 is typically 20 to 30% too narrow, by our tests."], "caution": "The crystal's structure or ground state is in some doubt; see the notes after the results.", "structure": {"cell": {"a": 6.133, "b": 12.763, "c": 6.839, "beta": 107.93}, "sites": [["Sn", "4g", 0, 0.158, 0], ["P", "4i", 0.4454, 0, 0.828], ["S", "4i", 0.2468, 0, 0.2398], ["S", "8j", 0.225, 0.3663, 0.2707]], "relaxed_in": "r²SCAN+rVV10", "starting_structure": "a calculated one from the Alexandria database"}, "values": {"sites": {"Sn": {"isomer_shift_mm_per_s": 3.84, "quadrupole_splitting_mm_per_s": -0.59, "Vzz_1e21_V_per_m2": 6.44, "asymmetry": 0.81, "Vzz_axis": "at 48° to its shortest bond (to S)"}}}, "ground_state": {"method": "r²SCAN+rVV10", "program": "dft", "energy_above_hull_meV_per_atom": 76, "magnetic_order": "none"}, "notes_on_the_results": {"notes": ["By Löwdin's projections, Sn's valence shell holds 1.90 s and 1.60 p electrons, of which the p orbital along the axis of Vzz holds 0.47 electrons, and the two across it 0.57 each on average. These counts move charge from anions to cations, so they compare only between sites with like neighbours, and to about 0.03 electron. In our tests an imbalance of under 0.2 electron followed the gradient poorly. In a few test crystals an s electron was worth about +3.6 mm/s of shift, and a p electron −0.4.", "The remaining notes are on the crystal's structure and ground state.", "The crystal lies 76 meV per atom above another structure of this formula, a measured one (COD 7222638) in space group Pc."]}, "run_times": {"this_property": ["r²SCAN+rVV10 single point with electric field gradients (10 atoms, 180 k-points): 10 s on 16 vCPUs (AMD EPYC).", "r²SCAN+rVV10 single point (10 atoms, 180 k-points): 12 s on 16 vCPUs (AMD EPYC).", "Together these used 5.9 vCPU-minutes."]}}